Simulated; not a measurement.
{"formula": "Fe2MnSi", "space_group": "Fm-3m", "property": "relaxed structure and ground state", "method": {"name": "rev-vdW-DF2", "program": "VASP 6.6.1", "in_general": "The crystal is relaxed with density functional theory in VASP, a plane-wave PAW code, using rev-vdW-DF2, a nonlocal van der Waals functional, with spin. DFT starts from a learned potential's guess (PET-MAD or PET-OMat) where that lies near the starting structure, and from the starting structure too where the guess goes far. A few collinear magnetic orders are tried wherever a moment survives, and the relaxation keeps the starting symmetry unless such an order lowers it. All this is at 0 K, for perfectly ordered crystals, without zero-point energy, spin–orbit coupling or a Hubbard U. VASP gives the energies, forces and stresses, and our own optimiser moves the atoms and the cell, with the stress corrected for the finite cutoff.", "caveats": ["This functional's exchange is a GGA's, which makes a magnetic insulator's gap far too narrow, or closes it. In our test rev-vdW-DF2 gave NiCl₂ 1.0 eV, where HSE06 gave 4.2."]}, "notes": ["This functional's exchange is a GGA's, which makes a magnetic insulator's gap far too narrow, or closes it. In our test rev-vdW-DF2 gave NiCl₂ 1.0 eV, where HSE06 gave 4.2."], "caution": "Some of these results are doubtful; see the notes after them.", "values": {"volume_Å3_per_atom": 10.75, "density_g_per_cm3": 7.52, "formation_energy_eV_per_atom": -0.348, "band_gap_eV": 0.0, "magnetic_order": "antiferromagnetic", "net_spin_moment_μB_per_formula_unit": 0.0, "largest_atomic_spin_moment_μB": 2.45}, "structure": {"cell": {"a": 5.561}, "sites": [["Fe", "8c", 0.25, 0.25, 0.25], ["Mn", "4a", 0, 0, 0], ["Si", "4b", 0.5, 0.5, 0.5]], "relaxed_in": "rev-vdW-DF2", "starting_structure": "a calculated one from the Materials Project", "before_relaxation": {"space_group": "Fm-3m", "cell": {"a": 5.547}, "sites": [["Fe", "8c", 0.25, 0.25, 0.25], ["Mn", "4a", 0, 0, 0], ["Si", "4b", 0.5, 0.5, 0.5]]}}, "notes_on_the_results": {"notes": ["Relaxed Fe₂MnSi: space group Fm-3m, 4 atoms in the primitive cell, 10.75 Å³ per atom, 7.52 g/cm³", "Neighbours: Fe has 4 Si at 2.41 Å, 4 Mn at 2.41 Å and 6 Fe at 2.78 Å. Mn has 8 Fe at 2.41 Å and 6 Si at 2.78 Å. Si has 8 Fe at 2.41 Å and 6 Mn at 2.78 Å. The shortest Mn–Mn distance is 3.93 Å and Si–Si 3.93 Å.", "Formation energy: −0.348 eV per atom, from ferromagnetic bcc Fe (space group Im-3m), antiferromagnetic γ-Mn (space group I4/mmm, not its usual form) and Si (space group Fd-3m).", "Magnetism: antiferromagnetic, with no net moment. Spins are opposed in 1/4 of the Fe–Mn pairs at 2.41 Å and in half of the Fe–Fe pairs at 2.78 Å. The moments within atomic spheres, whose radii are about 0.4 of each atom's shortest bond and so grow with it, are Fe ±0.52, Mn ±2.45 μB.", "This is the lowest state found from 14 collinear starts. On the structure relaxed from parallel spins, rougher runs with fewer k-points give the states these energies in meV per Fe or Mn atom, by the share of Mn–Mn pairs that are opposed: this order (half at 3.93 Å and all at 5.56 Å), −6.4; parallel, 0; half at 3.93 Å and 2/3 at 5.56 Å, +11.4; 2/3 at 3.93 Å and none at 5.56 Å, +26. With each relaxed and with the full k-points, this state lies 9.6 meV per Fe or Mn atom below parallel spins. The list leaves out the state without moments, which lies at +283.", "This order shifts atoms by up to 0.02 Å, which is averaged out in the structure above.", "Band gap (rev-vdW-DF2): none, so it is a metal. The density of states at the Fermi level, averaged over about 0.1 eV, is 0.82 per eV per atom."]}, "run_times": {"this_calculation": ["VASP, rev-vdW-DF2 single point, 16 runs: from 16 s (4 atoms, 8×8×8 k-mesh, light settings) to 4.0 min (8 atoms, 1,372 k-points, spin-polarised) on 16 vCPUs, summing to 30 min.", "VASP, rev-vdW-DF2 single point, 2 runs (16 atoms, spin-polarised): 6.5 min (128 k-points, light settings) and 9.1 min (280 k-points) on 32 vCPUs.", "The learned potential PET-OMat, finite-difference Hessian to precondition DFT's relaxation, 7 runs: from 7 s (4 atoms) to 9 s (8 atoms) on 4 vCPUs (Intel Xeon), summing to 56 s.", "VASP, rev-vdW-DF2 relaxation, 5 runs (spin-polarised): from 84 s (4 atoms, 432 k-points, 3 steps) to 12 min (8 atoms, 192 k-points, 6 steps) on 16 vCPUs (Intel Xeon), summing to 29 min.", "VASP, rev-vdW-DF2 relaxation, 2 runs (16 atoms, spin-polarised): 22 min (108 k-points, 7 steps) and 28 min (280 k-points, 4 steps) on 32 vCPUs (Intel Xeon).", "VASP, rev-vdW-DF2 single point with band energies (8 atoms, 1,372 k-points, bands at 150 k-points, spin-polarised): 8.1 min on 16 vCPUs (AMD EPYC).", "Together these used 53 vCPU-hours."]}}